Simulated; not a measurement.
{"formula": "Rb3LaY2S6", "space_group": "C2/m", "property": "spin–orbit splittings at the band edges", "method": {"name": "r²SCAN with spin–orbit coupling", "program": "dft", "known_error": "In our tests on 11 semiconductors with no atom heavier than tellurium, r²SCAN's split-off energies were typically 5% under the measured ones (in Carrier and Wei, arXiv:cond-mat/0403409), while its gaps are usually too narrow, and its spin splittings have had only one test against measurement (Sakano et al., arXiv:1205.3005)."}, "notes": ["The bands, and so the gap, were made self-consistent with spin–orbit coupling, with no atom moved.", "The crystal has an inversion, which with time reversal keeps every level twofold, so no band's spins are split.", "Coordinates of k are in the reciprocal axes of the conventional cell.", "The remaining notes are on the crystal's structure and ground state.", "The gap in r²SCAN+rVV10 is typically 20 to 30% too narrow, by our tests."], "values": {"r²SCAN_gap_without_the_coupling_eV": 2.79, "r²SCAN_gap_with_the_coupling_eV": 2.76, "valence_top_at": "Γ", "conduction_bottom_at": "zone-boundary point k = (0, 1, 0)", "valence_split_off_energy_eV": 0.11, "valence_spin_splitting_meV": 0, "valence_spin_splitting_coefficient_α_eV_Å": 0, "conduction_spin_splitting_meV": 0, "conduction_spin_splitting_coefficient_α_eV_Å": 0}, "structure": {"cell": {"a": 7.153, "b": 12.389, "c": 7.976, "beta": 107.42}, "sites": [["Rb", "2a", 0, 0, 0], ["Rb", "4g", 0, 0.3355, 0], ["La", "2d", 0, 0.5, 0.5], ["Y", "4h", 0, 0.1668, 0.5], ["S", "4i", 0.2196, 0, 0.6957], ["S", "8j", 0.2384, 0.3271, 0.6963]], "relaxed_in": "r²SCAN+rVV10", "starting_structure": "a calculated one from the Alexandria database"}, "ground_state": {"method": "r²SCAN+rVV10", "program": "dft", "energy_above_hull_meV_per_atom": 7, "magnetic_order": "none"}, "notes_on_the_results": {"notes": ["Without the coupling, the valence edge at Γ has three levels within 204 meV. With it, the second pair of levels there lies 68 meV lower than the first, and the third 254 meV lower. That fits one threefold level which the crystal field has split, with a split-off energy of 111 meV, though the levels' orbitals weren't examined.", "Without the coupling, the conduction edge isn't a threefold level that lies clear of the other bands, so it gets no split-off energy."]}, "run_times": {"this_property": ["r²SCAN single point, 2 runs (12 atoms): 11 s (30 k-points) and 29 s (108 k-points) on 4 vCPUs (Intel Xeon).", "r²SCAN single point with band energies (12 atoms, 30 k-points, bands at 69 k-points): 4 s on 16 vCPUs (AMD EPYC).", "r²SCAN single point with band energies, 2 runs (12 atoms, 30 k-points): 20 s (bands at 30 k-points) and 24 s (bands at 47 k-points) on 4 vCPUs (Intel Xeon).", "r²SCAN+SOC single point with band energies (12 atoms, 30 k-points, with a search for the band edges over many further k-points): 36 s on 16 vCPUs (Intel Xeon).", "Together these used 16 vCPU-minutes."]}}